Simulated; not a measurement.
{"formula": "Lu6WO12", "space_group": "R-3", "property": "point defect", "of": {"defect": "Mg on Lu's site"}, "method": {"name": "r²SCAN supercell at one k-point, searched from several starting structures in PBEsol, corrected for its size, and set against HSE06's band edges", "program": "VASP 6.6.1, with our DFT code for the band edges and the permittivity, and pydefect 0.10.1 for the correction", "known_error": "Twenty-four acceptors' levels were 0.26 eV from measured ones on average, and mostly too deep; formation energies were 0.5 eV off for Schottky and Frenkel pairs, nearly all in halides, and a like calculation of neutral oxygen vacancies was 0.8 eV off."}, "notes": ["Charges from +1 to −1 were calculated, in a supercell of 76 atoms whose images lie 9.6 Å apart. There, at one mean-value k-point, away from Γ, VASP relaxed nine defect structures with PBEsol, and then, with r²SCAN, the best at each charge that the defect held. A relaxation stops, often at its first step in the second functional, once it is predicted to gain under 4 meV more in the first or 8 meV in the second, and that gain is counted. One that runs out of steps may have up to 50 meV left. The size correction (after Kumagai and Oba) uses a static permittivity of 18 to 27 by axis.", "The band edges are HSE06's, by our DFT code, 4.3 eV apart. Aligned by the mean electrostatic potential, HSE06's valence-band top lies 0.96 eV below r²SCAN's, and its conduction-band bottom 0.40 eV above r²SCAN's, whose gap is 2.96 eV with the supercell's settings. These values leave out spin–orbit coupling, which narrows the ground state's gap by 0.24 eV. Unless it is said below, a deep level stays put while those edges move, so its depth changes by that edge's shift.", "This Mg has no valence electron left to give once the defect's charge is −1, so at +1 the further holes are on the host's atoms. Only the nearest neighbours are listed, so longer bonds may be left out.", "The remaining notes are on the crystal's structure and ground state.", "In a wide-gap oxide of Ti, V, Nb, Ta, Mo or W, the gap in r²SCAN is typically 0 to 15% below the measured edge of absorption, by our tests.", "With spin–orbit coupling a gap in r²SCAN is usually too narrow, so it needn't be nearer the real one than the gap without."], "caution": "Some of these results are doubtful; see the notes after them.", "structure": {"cell": {"a": 9.601, "c": 9.118}, "sites": [["Lu", "18f", 0.0395, 0.2535, 0.6422], ["W", "3a", 0, 0, 0], ["O", "18f", 0.0301, 0.2209, 0.3981], ["O", "18f", 0.0338, 0.1836, 0.8852]], "relaxed_in": "r²SCAN", "starting_structure": "a calculated one from the Alexandria database"}, "values": {"stable_charges": null, "transition_levels": null, "formation_energy_with_fermi_level_at_valence_band_top_eV": null, "formation_energy_with_fermi_level_in_mid_gap_eV": null}, "ground_state": {"method": "r²SCAN", "program": "our DFT code", "energy_above_hull_meV_per_atom": 0, "magnetic_order": "none"}, "notes_on_the_results": {"notes": ["The defect's levels aren't settled, since r²SCAN puts Lu's 4f levels so high that they make much of the valence-band top, and would take a hole that belongs elsewhere.", "What follows is what came out all the same, and none of it is settled. As the Fermi level rises through the gap, the defect's charge goes from +1 to −1. (+1/−1) lies 0.90 eV above the valence-band top and 3.41 eV below the conduction-band bottom. It takes more than one electron at once, but there the charge 0 lies 0.00 eV higher with its hole self-trapped (and its self-interaction taken out), so near that a negative U isn't shown.", "At a charge of −1, it has 5 O at 2.02 to 2.26 Å, where Lu had 6 O at 2.14 to 2.35 Å (of which 1 O is now 2.82 Å away), and lies 0.3 Å off the site. At a charge of +1, it has 5 O at 1.93 to 2.36 Å, where Lu had 6 O at 2.14 to 2.35 Å (of which 1 O is now 2.91 Å away), and lies 0.5 Å off the site, and one O atom has moved 0.9 Å off its site, and two O have formed a bond of 1.54 Å.", "Formation energy, not settled: 0.53 eV with the Fermi level in mid-gap (0.88 eV at the valence-band top and −1.63 eV at the conduction-band bottom), under the conditions of growth that favour the defect most, with chemical potentials, counted from the elements at 0 K, of −4.85 eV for Mg and −8.05 eV for Lu, in equilibrium with O₂ gas at 1000 K and 1 bar, solid Lu₂WO₆ from the Materials Project and solid MgO from the Materials Project. Where the energy is below zero, the defect would form until it had moved the Fermi level.", "At a charge of 0 the defect can capture an electron from the conduction-band bottom, which frees 3.41 eV. Its luminescence isn't settled, since its levels aren't, so these numbers are only for information. The atoms then move, by 3.0 amu^½ Å in mass-weighted distance, and give 1.02 eV to phonons, so the emission peaks at 2.40 eV. Of that relaxation, 0.34 eV is the correction for the cell's size, mostly for the ions' polarisation beyond it. The motion and its forces are only those within the cell. By the forces that set off that motion, the phonons' mean energy is 55 meV, and so the Huang–Rhys factor is 18. That makes the band 0.56 eV wide at half its height in the cold, and 0.63 eV at 300 K. The two states' parabolas cross 1.4 eV up, which is the classical barrier to capture without light. Any error in HSE06's gap passes into these energies. This capture is at the level (0/−1), 0.90 eV above the valence-band top and 3.41 eV below the conduction-band bottom. That isn't among the levels above, since the state at a charge of 0 misses being stable by 0.00 eV where it comes nearest. In that state the hole traps itself. It is shared by two O, which close from 2.67 to 2.45 Å and hold 38% and 28% of its orbital."]}, "run_times": {"this_property": ["Our DFT code, r²SCAN single point (19 atoms, 54 k-points): 7 s on 4 vCPUs (AMD EPYC 9R45).", "Our DFT code, HSE06 single point with band energies (19 atoms, 3×3×3 k-mesh, bands at 4 k-points): 88 s on 16 vCPUs (AMD EPYC).", "Our DFT code, r²SCAN single point with band energies (19 atoms, 100 k-points, bands at 4 k-points): 15 s on 4 vCPUs (AMD EPYC).", "Our DFT code, r²SCAN DFPT Γ-point phonons, permittivity and Born charges with their ground state (19 atoms, 54 k-points, further k-points of its own for the field's response): 4.3 min on 4 vCPUs (Intel Xeon Platinum 8488C).", "pydefect, finite-size charge corrections, 18 runs: 2 to 4 s each on 4 vCPUs, summing to 49 s.", "Its runs, timed or not, include those on the perfect crystal, and any on an element, but not those behind its hull of competing phases."]}}